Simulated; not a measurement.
{"formula": "FrNaCdSe2", "space_group": "I-4m2", "property": "spin–orbit splittings at the band edges", "method": {"name": "r²SCAN with spin–orbit coupling", "program": "dft", "known_error": "In our tests on 11 semiconductors with no atom heavier than tellurium, r²SCAN's split-off energies were typically 5% under the measured ones (in Carrier and Wei, arXiv:cond-mat/0403409), while its gaps are usually too narrow, and its spin splittings have had only one test against measurement (Sakano et al., arXiv:1205.3005)."}, "notes": ["The bands, and so the gap, were made self-consistent with spin–orbit coupling, with no atom moved.", "The remaining notes are on the crystal's structure and ground state.", "Nearly all the compounds of Fr from which the hull is built are copies of like elements' compounds, so a missing competing phase is likelier than usual.", "The gap in r²SCAN+rVV10 is typically 20 to 30% too narrow, by our tests.", "With spin–orbit coupling a gap in r²SCAN+rVV10 is usually too narrow, so it needn't be nearer the real one than the gap without."], "structure": {"cell": {"a": 4.554, "c": 14.812}, "sites": [["Fr", "2a", 0, 0, 0], ["Na", "2c", 0, 0.5, 0.25], ["Cd", "2d", 0, 0.5, 0.75], ["Se", "4e", 0, 0, 0.3545]], "relaxed_in": "r²SCAN+rVV10", "starting_structure": "a guess, made by putting other elements into another crystal's structure, with its cell estimated from like compounds, by learned potentials and a fit to DFT's volumes"}, "values": {"r²SCAN_gap_without_the_coupling_eV": 1.71, "r²SCAN_gap_with_the_coupling_eV": 1.61, "valence_top_at": "Γ", "conduction_bottom_at": "Γ", "valence_split_off_energy_eV": 0.44, "valence_spin_splitting_meV": 0, "valence_spin_splitting_coefficient_α_eV_Å": "under 0.05", "conduction_spin_splitting_meV": 0, "conduction_spin_splitting_coefficient_α_eV_Å": 0.06}, "ground_state": {"method": "r²SCAN+rVV10", "program": "dft", "energy_above_hull_meV_per_atom": 0, "magnetic_order": "none"}, "notes_on_the_results": {"notes": ["Without the coupling, the valence edge at Γ has three levels within 146 meV. With it, the second pair of levels there lies 108 meV lower than the first, and the third 505 meV lower. That fits one threefold level which the crystal field has split, with a split-off energy of 437 meV, though the levels' orbitals weren't examined.", "Without the coupling, the conduction edge isn't a threefold level that lies clear of the other bands, so it gets no split-off energy.", "Spins at the valence edge: the band's two branches lie within 1 meV of each other. Near Γ they have no splitting that is linear in k, or one with a coefficient under 0.05 eV Å.", "Spins at the conduction edge: the band's two branches lie within 1 meV of each other. Near Γ they part by 2αk, with a linear coefficient α of 0.06 eV Å across [0 0 1] and next to nothing along it. The spins turn the opposite way to k as k goes round the point, in Dresselhaus's pattern. Their component along any one axis makes up at most 50% of their squared length, with each direction of k weighted by its splitting squared. Rashba's pattern makes up 0% of the spins' squared length, with the same weights."]}, "run_times": {"this_property": ["r²SCAN single point, 2 runs (5 atoms): 9 s (75 k-points) and 16 s (243 k-points) on 4 vCPUs (Intel Xeon).", "r²SCAN single point with band energies, 2 runs (5 atoms, 75 k-points): 10 s (bands at 3 k-points) and 30 s (bands at 54 k-points) on 4 vCPUs (Intel Xeon).", "r²SCAN+SOC single point with band energies (5 atoms, 75 k-points, with a search for the band edges over many further k-points): 21 s on 16 vCPUs (AMD EPYC).", "Together these used 9.9 vCPU-minutes."]}}